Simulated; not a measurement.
{"formula": "LaAuSe2", "space_group": "Pbcm", "property": "surface energy and band edges", "of": {"face": "(0 0 1)", "termination": "half a plane of AuSe, with LaSe at 2.01 Å beneath it as cut"}, "method": {"name": "r²SCAN+rVV10 on a slab, with HSE06 for the band edges that are marked so", "program": "dft", "known_error": "In our tests on ten faces, ionisation energies were on average 0.4 eV off in HSE06 and 0.8 in r²SCAN, and up to 1.1 and 1.7 too low (MgO), and seven faces' affinities 0.3 and 0.4 eV off on average, and up to 0.9 and 1.2; the surface energy is untested."}, "notes": ["The cut leaves half of one plane on each side, and a face that ends in a whole plane can have very different values.", "The cut breaks 8.2 La–Se (3.03 to 3.05 Å) and 4.1 Au–Se (2.50 Å) bonds per nm², besides 4.1 Au–Se (3.34 Å) and 4.1 La–Au (3.33 Å) contacts, for the two new faces together.", "The slab is bare and stoichiometric. A learned potential (PET-OMat) chose its cut and starting positions, from which r²SCAN+rVV10 relaxed it, with its middle held. A reconstruction may have been missed.", "The values leave out spin–orbit coupling.", "The remaining notes are on the crystal's structure and ground state.", "The gap in r²SCAN+rVV10 is typically 20 to 30% too narrow, by our tests."], "caution": "Some of these results are doubtful; see the notes after them.", "values": {"surface_energy_J_per_m2": 0.77, "ionisation_energy_eV": 5.79, "electron_affinity_eV": 4.44, "ionisation_energy_hse06_eV": 6.07, "electron_affinity_hse06_eV": 4.25, "gap_at_face_eV": 1.35, "tensile_surface_stress_averaged_over_directions_N_per_m": -0.9, "outer_atoms_move_out_from_slab_middle_A": {"Au": -0.87, "Se": 0.03}}, "structure": {"cell": {"a": 6.462, "b": 7.595, "c": 8.062}, "sites": [["La", "4d", 0.1686, 0.0393, 0.25], ["Au", "4c", 0.4946, 0.25, 0], ["Se", "4c", 0.9161, 0.25, 0], ["Se", "4d", 0.3746, 0.4167, 0.25]], "relaxed_in": "r²SCAN+rVV10", "starting_structure": "a calculated one from the Alexandria database", "slab": {"atoms": 48, "thickness_A": 24.2, "surface_cell": {"a": 6.46, "b": 7.6, "gamma": 90.0}}}, "ground_state": {"method": "r²SCAN+rVV10", "program": "dft", "energy_above_hull_meV_per_atom": 52, "magnetic_order": "none"}, "notes_on_the_results": {"notes": ["Relaxing forms new Au–Se bonds of 2.41 Å in place of severed ones.", "It moves Au atoms by up to 2.2 Å, so the values are of a face that has rearranged, and may no longer end as it was cut."]}, "run_times": {"this_property": ["The learned potential PET-OMat, first guess at the structure, which DFT may not use (16 atoms): 8 s on 4 vCPUs (Intel Xeon).", "The learned potential PET-OMat, screening and relaxations of candidate slabs, 3 runs (at most 128 atoms): from 39 s (1 face) to 7.7 min (12 faces) on 16 vCPUs (AMD EPYC), summing to 10 min.", "r²SCAN+rVV10 relaxation in a fixed cell, 8 runs (cell with vacuum): from 18 s (32 atoms, 6 k-points, 7 steps) to 93 s (80 atoms, 4 k-points, 7 steps) on 16 vCPUs (AMD EPYC), summing to 5.7 min.", "r²SCAN+rVV10 single point, 11 runs (cell with vacuum): from 11 s (32 atoms, 9 k-points) to 53 s (80 atoms, 9 k-points) on 16 vCPUs, summing to 4.4 min.", "r²SCAN+rVV10 single point, 4 runs: from 21 s (16 atoms, 45 k-points) to 37 s (16 atoms, 36 k-points) on 4 vCPUs (Intel Xeon), summing to 2.1 min.", "r²SCAN+rVV10 single point with band energies, 4 runs (cell with vacuum): from 34 s (48 atoms, 9 k-points, bands at 16 k-points) to 2.9 min (80 atoms, 9 k-points, bands at 14 k-points) on 16 vCPUs, summing to 7.6 min.", "r²SCAN+rVV10 single point with band energies, 2 runs (16 atoms, bands at 1 k-point): 18 s (54 k-points) and 31 s (24 k-points) on 4 vCPUs (Intel Xeon).", "HSE06 single point with band energies (16 atoms, 54 k-points, bands at 5 k-points): 42 s on 32 vCPUs (Intel Xeon).", "HSE06 single point, 4 runs (4 k-points, cell with vacuum): from 45 s (32 atoms) to 2.9 min (48 atoms) on 16 vCPUs, summing to 7.5 min.", "Together these used 10 vCPU-hours.", "These runs were for 4 cuts of its faces together."]}}